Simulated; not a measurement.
{"formula": "Rb3Li2PdF9", "space_group": "P-3m1", "property": "refractive index and optical absorption", "method": {"name": "r²SCAN by independent particles, moved to HSE06's gap, without excitons, local fields, phonons or spin–orbit coupling", "program": "dft", "known_error": "In our tests on 54 crystals with direct gaps over 1.2 eV, it missed the refractive index measured below the gap by 3% on average, while Abbe numbers were about a quarter too high, and absorption near the edge was often only half the measured."}, "notes": ["If this gap lies between the filled and the empty d levels of Pd, excitations within that shell can absorb light far below it.", "The onsets share the error of HSE06's gap. We have no test on such crystals, and in our tests on nine compounds of Pd, Pt or Ir without moments, none an oxide, fluoride or chloride, HSE06 missed the measured gap by 0.3 eV on average, either way.", "The remaining notes are on the crystal's structure and ground state.", "In our tests on compounds of Rh, Ir, Pd, Pt or Au with oxygen or a halogen, the gap in r²SCAN was typically 30 to 50% narrower than HSE06's, which may itself be too wide."], "values": {"refractive_index_at_long_wavelengths": 1.57, "electronic_permittivity": 2.46, "refractive_index_at_589_nm": 1.59, "refractive_index_at_589_nm_by_polarisation": {"across c": 1.58, "along c": 1.6}, "birefringence_at_long_wavelengths": 0.015, "birefringence_at_589_nm": 0.02, "abbe_number": 32, "onset_of_direct_absorption_at_1_per_μm_eV": 4.09, "onset_above_band_gap_eV": 0.28, "onset_of_direct_absorption_at_10_per_μm_eV": 4.51, "direct_absorption_at_589_nm_per_μm": 0, "efficiency_of_an_ideal_solar_cell_0.5_μm_thick_by_direct_absorption_percent": 0.0}, "structure": {"cell": {"a": 5.893, "c": 7.471}, "sites": [["Rb", "1a", 0, 0, 0], ["Rb", "2d", "1/3", "2/3", 0.315], ["Li", "2d", "1/3", "2/3", 0.9108], ["Pd", "1b", 0, 0, 0.5], ["F", "3e", 0.5, 0, 0], ["F", "6i", 0.154, 0.846, 0.6476]], "relaxed_in": "r²SCAN", "starting_structure": "a calculated one from the Alexandria database"}, "ground_state": {"method": "r²SCAN", "program": "dft", "energy_above_hull_meV_per_atom": 18, "magnetic_order": "none"}, "notes_on_the_results": {"notes": ["Every transition is moved up by 1.51 eV, which makes the least direct gap 3.92 eV, as in HSE06. The band gap in HSE06 is 3.81 eV, and without phonons nothing is absorbed between the two.", "The transition across r²SCAN's least direct gap, at L, is forbidden or nearly so: its Kane energy 2|p|²/m is under 0.01 eV. No transition at that point up to 3.0 eV higher has a mean Kane energy of 1 eV.", "The polarisations' onsets lie close together: their spread, from where one reaches 1 per μm to where all do, is 0.01 eV.", "Up to 11 eV, the mean ε₂, smoothed by 0.1 eV, has peaks of 0.62 at 4.5 eV, 0.43 at 5.2 eV, 3.4 at 6.3 eV and 8.0 at 7.4 eV."]}, "run_times": {"this_property": ["HSE06 single point with band energies (15 atoms, 48 k-points, bands at 4 k-points): 20 s on 16 vCPUs (Intel Xeon).", "r²SCAN single point with independent-particle optics (15 atoms, 100 k-points, 110 bands, k·p interpolation between the k-points): 57 s on 4 vCPUs (Intel Xeon).", "r²SCAN single point with independent-particle optics (15 atoms, 100 k-points, 1 k-point for the optics, 28 empty bands): 7 s on 4 vCPUs (AMD EPYC).", "Together these used 9.6 vCPU-minutes."]}}